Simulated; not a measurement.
{"formula": "Ag3BiO3", "space_group": "I4_1", "property": "point defect", "of": {"defect": "O vacancy", "site": ["O", "8b", 0.0376, 0.9075, 0.6637]}, "method": {"name": "r²SCAN supercell at one k-point, searched from several starting structures in PBEsol, corrected for its size, and set against HSE06's band edges", "program": "VASP 6.6.1, with our DFT code for the band edges and the permittivity, and pydefect 0.10.1 for the correction", "known_error": "Seven anion vacancies' levels were 0.6 eV from measured ones on average; formation energies were 0.5 eV off for Schottky and Frenkel pairs, nearly all in halides, and a like calculation of neutral oxygen vacancies was 0.8 eV off."}, "notes": ["The remaining notes are on the crystal's structure and ground state.", "r²SCAN puts Cu's and Ag's filled d levels too high, so such a compound's gap is typically 0.8 to 1.5 eV too narrow, and can close."], "caution": "Some of these results are doubtful; see the notes after them.", "structure": {"cell": {"a": 14.276, "c": 8.783}, "sites": [["Ag", "8b", 0.0001, 0.2295, 0], ["Ag", "8b", 0.0263, 0.5886, 0.1168], ["Ag", "8b", 0.054, 0.4095, 0.7849], ["Ag", "8b", 0.0595, 0.9169, 0.2253], ["Ag", "8b", 0.1449, 0.1965, 0.7666], ["Ag", "8b", 0.1492, 0.7158, 0.2464], ["Bi", "8b", 0.0986, 0.7783, 0.6299], ["Bi", "8b", 0.0994, 0.2716, 0.3777], ["O", "8b", 0.0376, 0.9075, 0.6637], ["O", "8b", 0.0354, 0.3994, 0.3377], ["O", "8b", 0.0443, 0.2822, 0.6525], ["O", "8b", 0.0429, 0.7945, 0.3617], ["O", "8b", 0.1254, 0.245, 0.1317], ["O", "8b", 0.1277, 0.7558, 0.8762]], "relaxed_in": "r²SCAN", "starting_structure": "a measured one from the Crystallography Open Database"}, "values": {"host_band_gap_eV": 2.62, "stable_charges": [2, 1, 0, -2], "further_charges_may_be_stable": true, "transition_levels": [{"charges": "+2/+1", "above_valence_band_eV": 1.02, "below_conduction_band_eV": 1.6}, {"charges": "+1/0", "above_valence_band_eV": 1.07, "below_conduction_band_eV": 1.55}, {"charges": "0/-2", "above_valence_band_eV": 2.1, "below_conduction_band_eV": 0.52}], "formation_energy_with_fermi_level_at_valence_band_top_eV": {"+2": -0.14, "+1": 0.88, "0": 1.94, "-1": 4.39, "-2": 6.14}, "formation_energy_with_fermi_level_in_mid_gap_eV": 1.94, "growth_for_these_energies": {"chemical_potentials_from_elements_at_0_K_eV": {"O": -0.5}, "in_equilibrium_with": ["solid Bi₂O₃ from the Materials Project", "solid Ag₅BiO₄ from the Materials Project", "solid Ag₃O from the Materials Project"]}, "unpaired_electrons": {"+2": 0, "+1": 1, "0": 0, "-2": 0}, "capture_of_a_carrier": {"charge_before": 1, "captures": "electron", "zero_phonon_line_eV": 1.55, "relaxation_energy_eV": 0.33, "mean_phonon_energy_meV": 37, "huang_rhys_factor": null, "classical_barrier_to_nonradiative_capture_eV": 1.13, "emission_peak_if_radiative_eV": 1.22, "emission_width_at_300_K_eV": 0.33}}, "ground_state": {"method": "r²SCAN", "program": "our DFT code", "energy_above_hull_meV_per_atom": 3, "magnetic_order": "none"}, "notes_on_the_results": {"notes": ["Charges from +2 to −4 were calculated, in a supercell of 112 atoms whose images lie 11.0 Å apart. There, at one mean-value k-point, away from Γ, VASP relaxed 20 defect structures with PBEsol, and then, with r²SCAN, the best at each charge that the defect held. A relaxation stops, often at its first step in the second functional, once it is predicted to gain under 4 meV more in the first or 8 meV in the second, and that gain is counted. One that runs out of steps may have up to 50 meV left. The size correction (after Kumagai and Oba) uses a static permittivity of 15.0 to 17.0 by axis. Of three sites it is on the one that is lowest at a charge of +2, by 0.38 and 0.42 eV in PBEsol. Its other charges were started only there, and on another site its levels may differ. Of the six sites that O has, only three were calculated.", "Aligned by the mean electrostatic potential, HSE06's valence-band top lies 0.59 eV below r²SCAN's, and its conduction-band bottom 0.18 eV above r²SCAN's, whose gap is 1.85 eV with the supercell's settings. These values leave out spin–orbit coupling, which narrows the ground state's gap by 0.08 eV. Unless it is said below, a deep level stays put while those edges move, so its depth changes by that edge's shift.", "The level (0/−2) takes more than one electron at once (negative U), and there the charge −1 lies 0.35 eV higher.", "At a charge of +2, its nearest Bi (at first 2.06 Å away) moves about 0.95 Å inwards, and its 3 nearest Ag (at first 2.15 to 2.50 Å away) move by 0.1 to 0.5 Å outwards. At a charge of +1, with one unpaired electron and 33% of the atoms' spin on one Bi, its nearest Bi (at first 2.06 Å away) moves about 0.4 Å inwards, and its 3 nearest Ag (at first 2.15 to 2.50 Å away) move by up to 0.4 Å outwards and 0.2 Å inwards. At a charge of 0, its nearest Bi (at first 2.06 Å away) moves about 0.25 Å inwards, and its 3 nearest Ag (at first 2.15 to 2.50 Å away) move by up to 0.3 Å outwards and 0.4 Å inwards. At a charge of −2, one O atom nearby moves 1.4 Å away from the site, and then has 2 Ag at 2.07 to 2.30 Å and 2 Bi at 2.28 to 2.33 Å. At a charge of −4, one O atom nearby moves 1.2 Å away from the site, and then has 2 Ag at 2.07 to 2.28 Å and 2 Bi at 2.29 to 2.36 Å, while one other O atom moves 0.9 Å away from the site.", "By these energies the crystal can't form from O₂ at 1000 K and 1 bar (−1.10 eV for O), so, of the growths that its competing phases allow, the one that needs the least of that gas is taken, whether or not it is the best. These energies put the crystal 3 meV per atom above its competing phases of other formulas, which is within the functional's error, so it is taken as level with them, which narrows the chemical potentials' range or fixes them.", "At a charge of +1 the defect can capture an electron from the conduction-band bottom, which frees 1.55 eV. The atoms then move, by 4.7 amu^½ Å in mass-weighted distance, and give 0.33 eV to phonons, so the emission peaks at 1.22 eV. Of that relaxation, 0.12 eV is the correction for the cell's size, mostly for the ions' polarisation beyond it. The motion and its forces are only those within the cell. By the forces that set off that motion, the phonons' mean energy is 37 meV, and so the Huang–Rhys factor is 9.0. That makes the band 0.26 eV wide at half its height in the cold, and 0.33 eV at 300 K. The two states' parabolas cross 1.1 eV up, which is the classical barrier to capture without light. Any error in HSE06's gap passes into these energies. Stiff modes rule the phonons' mean energy, and far softer ones the atoms' motion, so that Huang–Rhys factor can't be trusted. In our tests in GaN, this method's emission peaks were 0.15 to 0.9 eV too low.", "At a charge of −4 the defect has more electrons than its kind usually holds. The extra electrons may be trapped on the host's atoms beside it, and no run shows whether they would be lower if trapped far away.", "A charge more negative than −2 would be unusual for this defect, and isn't counted. Whether a charge more negative than −2 is stable isn't known, since that turns on an energy that this method can't give.", "These numbers aren't settled, and are only for information. With the Fermi level at the valence-band top, the formation energy came out at 8.42 eV at a charge of −3 and 10.38 eV at −4. Counted from the valence-band top, the runs put the level (−2/−4) at 2.12 eV.", "With the Fermi level less than 0.07 eV above the valence-band top its energy is below zero, so it would form until it had pushed the Fermi level back.", "The charge +1 is stable by only 0.02 eV, which is within this method's error, so it may not be stable at all. Only the nearest neighbours are listed, so longer bonds may be left out. In such a compound of Bi, HSE06's gap may be too wide as well as too narrow, and the levels' depths err with it. The edges' error also passes into the formation energies of charged states, and of those with a shallow or localised carrier."]}, "run_times": {"this_property": ["Our DFT code, HSE06 single point with band energies (56 atoms, 2×2×2 k-mesh, bands at 2 k-points): 8.8 min on 32 vCPUs (Intel Xeon).", "Our DFT code, r²SCAN single point with band energies (56 atoms, 24 k-points, bands at 4 k-points): 39 s on 16 vCPUs (Intel Xeon).", "Our DFT code, r²SCAN DFPT Γ-point phonons, permittivity and Born charges with their ground state (56 atoms, 3×3×3 k-mesh, further k-points of its own for the field's response): 21 min on 16 vCPUs (Intel Xeon).", "pydefect, finite-size charge corrections, 24 runs: 2 to 4 s each on 4 vCPUs, summing to 77 s.", "Its runs, timed or not, include those on the perfect crystal, and any on an element, but not those behind its hull of competing phases."]}}